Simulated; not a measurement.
{"formula": "PtZnSn", "space_group": "F-43m", "property": "optical response and colour of a metal", "method": {"name": "r²SCAN", "program": "dft", "known_error": "In our tests on 21 metals, its reflectance near 633 nm missed the measured one by 4 percentage points in the median, but by 19 to 28 in copper, TiN and AuAl₂, and in an earlier test by 38 in VN."}, "notes": ["The spectrum is that of independent particles, without local fields or spin–orbit coupling. The free electrons' damping isn't calculated, but taken as 0.1 eV. The transitions between bands are smeared by 0.1 eV, and their lifetimes, which would smooth peaks and dips, are left out.", "A reflectance is a flat surface's at normal incidence, and the colour is that of its mirror reflection in daylight. They and ε are means over polarisations. The film is free-standing and has that mean ε, and the sunlight is AM1.5G. The sphere is far smaller than the wavelength, and a value for a range is a mean over photon energy. The dip is the lowest clear local minimum from 390 to 750 nm, and its place is only rough.", "The lowest plasmon is taken as the first energy at which ε₁ rises through zero with an ε₂ under 2, or under 5 if that zero is sharp. The strongest peak of energy loss can lie far higher. Over 8 eV ε₁ often grazes zero, so the plasmon can be many eV wide, and another zero could have counted. Its energy hasn't been tested against measurement."], "structure": {"cell": {"a": 6.164}, "sites": [["Pt", "4a", 0, 0, 0], ["Zn", "4c", 0.25, 0.25, 0.25], ["Sn", "4d", 0.75, 0.75, 0.75]], "relaxed_in": "r²SCAN", "starting_structure": "a calculated one from the Open Quantum Materials Database"}, "values": {"unscreened_plasma_energy_of_free_electrons_eV": 8.1, "lowest_plasmon_eV": 14.66, "interband_onset_eV": null, "reflectance_percent": {"450 nm": 30, "550 nm": 73, "633 nm": 86, "650 nm": 87}, "permittivity_at_633_nm": {"ε1": -13, "ε2": 4.3}, "dip_in_reflectance": {"wavelength_nm": 430, "reflectance_percent": 28}, "interband_ε2": {"0.5 eV": 31, "0.75 eV": 33, "1 eV": 23, "1.25 eV": 14, "1.5 eV": 6.9, "2 eV": 3.3, "3 eV": 6.3, "5 eV": 3.8}, "plasmonic_quality_−ε1/ε2_at_633_nm": 3.1, "colour_CIELAB": {"L*": 88, "a*": -1, "b*": 39, "C*": 39}, "sunlight_absorbed_by_an_opaque_piece_percent": 23, "daylight_through_a_10_nm_film_percent": 57, "absorption_of_a_small_sphere_in_water_um2_per_um3": {"400 to 700 nm": 32, "700 to 1350 nm": 1.6}, "mean_interband_ε2_from_800_to_2500_nm": 22}, "ground_state": {"method": "r²SCAN", "program": "dft", "energy_above_hull_meV_per_atom": 8, "magnetic_order": "none"}, "notes_on_the_results": {"notes": ["The mean ε₁ first rises through zero at 2.74 eV, but with an ε₂ of 5.0 that is too damped to count as a plasmon. With such a loss a zero counts only if its width is under a fifth of its energy, and this one's width is 0.93 eV. The lowest zero that is sharp, or has little loss, is the plasmon at 14.66 eV.", "Up to 8 eV, the mean ε₂ of the transitions between bands has local peaks of 36 at 0.6 eV, 14 at 3.7 eV, 5.7 at 5.9 eV and 7.1 at 7.7 eV. It is already over 1 at 0.3 eV, the lowest energy that is looked at, so no onset is given. A clear window, in which it stays under 1 just above the plasmon, is looked for only where the plasmon lies under 5 eV.", "Between 0.5 and 5 eV, a small sphere of it in water absorbs with its most prominent peak at 4.88 eV, where its cross-section for each volume is 121 μm² per μm³ and ε is −2.4 + 4.0i. The sphere's plasmon needs ε₁ near −3.5 and a small ε₂."]}, "run_times": {"this_property": ["r²SCAN single point with independent-particle optics (3 atoms, 1,024 k-points, 46 bands, k·p interpolation between the k-points): 22 s on 4 vCPUs (AMD EPYC)."]}}